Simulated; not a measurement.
{"formula": "KAuBrCl2", "space_group": "C2/m", "property": "spin–orbit splittings at the band edges", "method": {"name": "r²SCAN with spin–orbit coupling", "program": "our DFT code", "known_error": "In our tests on 11 semiconductors with no atom heavier than tellurium, r²SCAN's split-off energies were typically 5% under the measured ones (in Carrier and Wei, arXiv:cond-mat/0403409), while its gaps are usually too narrow, and its spin splittings have had only one test against measurement (Sakano et al., arXiv:1205.3005)."}, "notes": ["The bands, and so the gap, were made self-consistent with spin–orbit coupling, with no atom moved.", "The crystal has an inversion, which with time reversal keeps every level twofold, so no band's spins are split.", "Coordinates of k are in the reciprocal axes of the conventional cell.", "The remaining notes are on the crystal's structure and ground state.", "With spin–orbit coupling a gap in r²SCAN+rVV10 is usually too narrow, so it needn't be nearer the real one than the gap without."], "caution": "The crystal's structure or ground state is in some doubt; see the notes after the results.", "structure": {"cell": {"a": 11.368, "b": 6.78, "c": 8.205, "beta": 114.69}, "sites": [["K", "4i", 0.2128, 0, 0.7153], ["Au", "2a", 0, 0, 0], ["Au", "2d", 0, 0.5, 0.5], ["Br", "4i", 0.2339, 0, 0.1261], ["Cl", "8j", 0.0583, 0.2584, 0.3468]], "relaxed_in": "r²SCAN+rVV10", "starting_structure": "a calculated one, made by putting other elements into a structure from the Materials Project or the Crystallography Open Database and relaxing it with the learned potential PET-OMat"}, "values": {"r²SCAN_gap_without_the_coupling_eV": 0.95, "r²SCAN_gap_with_the_coupling_eV": 0.79, "valence_top_at": "zone-boundary point k = (1, 0, 0)", "conduction_bottom_at": "near k = (0.32, 0.5, 0)", "valence_spin_splitting_meV": 0, "valence_spin_splitting_coefficient_α_eV_Å": 0, "conduction_spin_splitting_meV": 0, "conduction_spin_splitting_coefficient_α_eV_Å": 0}, "ground_state": {"method": "r²SCAN+rVV10", "program": "our DFT code", "energy_above_hull_meV_per_atom": 17, "magnetic_order": "none"}, "repeats": [{"of": "a study of the band edges with spin–orbit coupling", "report": ["VASP calculated the crystal again in r²SCAN with spin–orbit coupling, self-consistently and with no atom moved. VASP's levels were taken at the k-points of our DFT code's edges. The bands without the coupling are our DFT code's.", "Band gap with the coupling: 0.78 eV, indirect, from the zone-boundary point k = (1, 0, 0) to a point near k = (0.32, 0.5, 0). Here k is in the reciprocal axes of the conventional cell.", "Without the coupling, neither edge is a threefold level that lies clear of the other bands, so no split-off energy is given.", "The crystal has an inversion, which with time reversal keeps every level twofold, so no band's spins are split."]}], "notes_on_the_results": {"notes": ["Without the coupling, neither edge is a threefold level that lies clear of the other bands, so no split-off energy is given.", "The remaining notes are on the crystal's structure and ground state.", "In our tests on compounds of Rh, Ir, Pd, Pt or Au with oxygen or a halogen, so narrow a gap in r²SCAN+rVV10 was typically 45 to 65% narrower than HSE06's, which may itself be too wide."]}, "run_times": {"this_property": ["Our DFT code, r²SCAN single point, 2 runs (10 atoms): 14 s (36 k-points) and 18 s (144 k-points) on 4 vCPUs (Intel Xeon).", "Our DFT code, r²SCAN single point with band energies (10 atoms, 36 k-points, bands at 80 k-points): 20 s on 16 vCPUs (Intel Xeon).", "Our DFT code, r²SCAN single point with band energies, 2 runs (10 atoms, 36 k-points): 13 s (bands at 15 k-points) and 36 s (bands at 51 k-points) on 4 vCPUs (Intel Xeon).", "Our DFT code, r²SCAN+SOC single point with band energies (10 atoms, 36 k-points, with a search for the band edges over many further k-points): 11 s on 16 vCPUs (AMD EPYC).", "Together these used 14 vCPU-minutes."]}}